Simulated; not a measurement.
{"formula": "InS", "space_group": "I4/mmm", "property": "core-level shift in X-ray photoemission", "of": {"line": "In 3d", "reference": "indium, in space group 139"}, "method": {"name": "r²SCAN without spin–orbit coupling, with a core electron taken out of one atom in a supercell of 36 atoms, and the valence electrons relaxed (ΔSCF). Our own script subtracts the reference crystal's result", "program": "VASP 6.6.1, with our DFT code and pydefect 0.10.1 for a charged supercell's images", "known_error": "In our tests on 31 lines of mostly covalent crystals with a gap and no oxygen or halogen, it missed the measured shifts by 0.3 eV on average, usually too high, and by about 0.9 in diamond, AlN and ZnS, while in ionic oxides most shifts were about 1 eV too high."}, "notes": ["The hole leaves the supercell charged. The screening part includes a correction of +0.20 eV for its periodic images, with the electrons' permittivity of 10.7 to 12.6 that our DFT code gives in r²SCAN.", "Counted from the valence band's top, as the known error's measurements of such crystals are too, a shift tells as much of that top as of the atom's charge. Counted from the Fermi level, as most spectra are, the line would lie higher by up to that top's real distance from the conduction band. The top is r²SCAN's, whose error differs between kinds of state, so a small shift between two crystals with unlike tops may be the functional's.", "A positive shift is a higher binding energy than the reference's. The initial-state part is from the level's depth in the ground state, and the screening part is positive where the hole is screened less well than in the reference. Satellites, vibrations and surfaces are left out.", "The level's depth is from the crystal's own cell, and the screening part from two runs of the supercell with the same settings, with the hole and without. There the hole's atom is a species of its own, and the others may have softer PAW files.", "The reference was calculated at its measured structure."], "caution": "The crystal's structure or ground state is in some doubt; see the notes after the results.", "values": {"binding_energy_from_the_valence_band_top_eV": 444.31, "binding_energy_shift_eV": 0.41, "initial_state_part_eV": -0.24, "screening_part_eV": 0.64, "counted_from": "the valence band's top", "reference_counted_from": "the Fermi level"}, "structure": {"cell": {"a": 3.981, "c": 11.272}, "sites": [["In", "4e", 0, 0, 0.124], ["S", "4e", 0, 0, 0.3481]], "relaxed_in": "r²SCAN", "starting_structure": "a calculated one from the Materials Cloud three-dimensional crystals database, as copied in the data set Massive Atomic Diversity"}, "ground_state": {"method": "r²SCAN", "program": "our DFT code", "energy_above_hull_meV_per_atom": 44, "magnetic_order": "none"}, "notes_on_the_results": {"notes": ["The remaining notes are on the crystal's structure and ground state.", "The crystal lies 44 meV per atom above another structure of this formula, one built by analogy with a form of InSe, in space group P6_3/mmc.", "Another structure of this formula, a measured one (COD 1540925) in space group Pnnm, lies 39 meV per atom below the crystal.", "In r²SCAN, a gap as narrow as this crystal's is often half the real one, or less."]}, "run_times": {"this_property": ["Our DFT code, r²SCAN DFPT permittivity and Born charges with their ground state (4 atoms, 400 k-points, further k-points of its own for the field's response): 19 s on 4 vCPUs (AMD EPYC).", "pydefect, image-charge correction: 2 s on 4 vCPUs (AMD EPYC).", "Its runs, timed or not, include those on its reference."]}}